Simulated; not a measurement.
{"formula": "Ga2S3", "space_group": "Cc", "property": "the electronic and static permittivities, Born charges and optical vibrations at Γ", "method": {"name": "the dielectric response, starting from the crystal as relaxed in r²SCANh", "program": "our DFT code", "run_in": "r²SCANh", "by_quantity": ["birefringence: r²SCANh, of the electrons alone, at long wavelengths; in size", "refractive index: r²SCANh, of the electrons alone, at long wavelengths"], "in_general": "Perturbation theory gives the electronic permittivity and, except in most magnets, the Born charges. Where it can't take the ground state's functional, another stands in. Harmonic vibrations give the ions' part. Against measurements, r²SCAN's electronic permittivity was typically 5% off (HSE06's 2%), at worst 31% high or 66% low, and the top frequency 3%. Across 120 crystals, r²SCAN's static permittivity was typically 4% off below 20, and 21% above. Our DFT code gives the electrons' response and force constants. A repeat uses VASP. Our own scripts take slopes where runs give only forces or Berry phases, impose symmetry and sum rules, find the modes, and apply Gonze and Lee's formulas.", "caveats": ["Our DFT code calculated the response to a field and the vibrations at Γ by perturbation theory in r²SCANh, for the relaxed crystal. The force constants come from a coarser k-mesh than usual, and are corrected by the change that r²SCAN shows between the two. The field's k-mesh was a little too coarse. So the response is corrected by two thirds of the change that r²SCAN shows from that mesh to a converged one, since HSE06's electronic permittivity changed by about that share in our tests.", "Those differ slightly, which adds to the error of any difference between the runs, and can by itself fail a check."]}, "structure": {"cell": {"a": 11.245, "b": 6.453, "c": 7.053, "beta": 121.11}, "sites": [["Ga", "4a", 0, 0.0663, 0], ["Ga", "4a", 0.1588, 0.4023, 0.49], ["S", "4a", 0.0309, 0.4123, 0.1078], ["S", "4a", 0.2016, 0.0895, 0.6333], ["S", "4a", 0.3632, 0.4144, 0.1172]], "relaxed_in": "r²SCANh", "starting_structure": "a measured one from the Crystallography Open Database"}, "values": {"electronic_permittivity": 5.22, "static_permittivity": 9.0, "refractive_index": 2.286, "birefringence": 0.058, "lowest_optical_vibration_at_Γ_in_cm⁻¹": 75, "highest_vibration_at_Γ_without_the_longitudinal_shift_in_cm⁻¹": 413, "highest_vibration_at_Γ_with_the_longitudinal_shift_in_cm⁻¹": 441}, "notes_on_the_results": {"notes": ["Our DFT code calculated the response to a field and the vibrations at Γ by perturbation theory in r²SCANh, for the relaxed crystal. The force constants come from a coarser k-mesh than usual, and are corrected by the change that r²SCAN shows between the two. The field's k-mesh was a little too coarse. So the response is corrected by two thirds of the change that r²SCAN shows from that mesh to a converged one, since HSE06's electronic permittivity changed by about that share in our tests. Uncorrected, its mean is 5.14.", "Electronic permittivity ε∞, with the ions held: 5.22 along b, and from 5.09 to 5.36 in the plane of a and c, with a mean of 5.22. Well below the gap and above the vibrations, the mean gives a refractive index of 2.286, and the birefringence is 0.058.", "Born charges in e, as means over directions: Ga1 +2.68 (principal values +2.43, +2.54 and +3.06), Ga2 +2.66 (principal values +2.31, +2.63 and +3.06), S1 −1.88 (principal values −2.47, −2.27 and −0.89), S2 −1.61 (principal values −2.50, −1.27 and −1.06), S3 −1.85 (principal values −2.38, −2.30 and −0.88).", "Static permittivity, with the ions free and the cell held: 8.22 along b, and from 7.49 to 11.4 in the plane of a and c, with a mean of 9.05. Of the 3.82 that the ions add to the mean, 0.87 comes from the vibration at 90 cm⁻¹ (kinetic energy 69% S and 31% Ga), 0.69 from that at 309 cm⁻¹ (72% S and 28% Ga) and 0.32 from that at 325 cm⁻¹ (80% S and 20% Ga). The lowest vibration that adds 0.1 or more is at 75 cm⁻¹ (57% Ga and 43% S), and adds 0.19. The polar vibrations' mean frequency, weighted by what each adds and taken over inverse squares, is 138 cm⁻¹.", "Optical vibrations at Γ, without the longitudinal shift, run from 75 to 413 cm⁻¹, and number 27. The lowest one's kinetic energy is 57% Ga and 43% S, and the highest one's 80% S and 20% Ga. With the field that a long polar wave brings, the highest frequency in any direction is 441 cm⁻¹, and that vibration's kinetic energy is 72% S and 28% Ga."]}, "run_times": {"this_calculation": ["Our DFT code, r²SCANh DFPT Γ-point phonons with their ground state (10 atoms, 16 k-points): 11 min on 16 vCPUs (AMD EPYC).", "Our DFT code, r²SCAN DFPT Γ-point phonons with their ground state, 2 runs (10 atoms): 10 s (16 k-points) and 19 s (72 k-points) on 16 vCPUs (AMD EPYC).", "Our DFT code, r²SCANh single point (10 atoms, 3×3×3 k-mesh): 10 s on 16 vCPUs (AMD EPYC).", "Our DFT code, r²SCANh DFPT permittivity and Born charges with their ground state (10 atoms, 3×3×3 k-mesh): 3.2 min on 16 vCPUs (AMD EPYC).", "Our DFT code, r²SCAN DFPT permittivity and Born charges with their ground state (10 atoms, 3×3×3 k-mesh): 25 s on 16 vCPUs (AMD EPYC).", "Our DFT code, r²SCAN DFPT permittivity and Born charges with their ground state (10 atoms, 72 k-points, further k-points of its own for the field's response): 19 s on 16 vCPUs (AMD EPYC).", "Together these used 4.2 vCPU-hours."]}}